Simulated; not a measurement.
{"formula": "C8H14Cl2N10", "space_group": "P-1", "property": "band gap", "method": {"name": "HSE06, without phonons or spin–orbit coupling, but for the values that name the coupling", "program": "dft", "known_error": ""}, "notes": ["Coordinates of k are in the reciprocal axes of the conventional cell."], "structure": {"cell": {"a": 6.448, "b": 7.008, "c": 8.452, "alpha": 99.04, "beta": 105.66, "gamma": 116.19}, "sites": [["C", "2i", 0.0137, 0.2934, 0.0966], ["C", "2i", 0.0226, 0.9687, 0.4246], ["C", "2i", 0.1469, 0.2055, 0.896], ["C", "2i", 0.1643, 0.1364, 0.7343], ["H", "2i", 0.0702, 0.6164, 0.6984], ["H", "2i", 0.2132, 0.013, 0.4438], ["H", "2i", 0.2597, 0.7602, 0.2843], ["H", "2i", 0.3045, 0.7149, 0.9041], ["H", "2i", 0.3511, 0.1716, 0.7485], ["H", "2i", 0.3568, 0.3853, 0.2981], ["H", "2i", 0.3924, 1.0084, 0.2556], ["N", "2i", 0.0531, 0.7872, 0.077], ["N", "2i", 0.1286, 0.6735, 0.8298], ["N", "2i", 0.2447, 0.3286, 0.1689], ["N", "2i", 0.2839, 0.8385, 0.1922], ["N", "2i", 0.3296, 0.2757, 0.0464], ["Cl", "2i", 0.3384, 0.6569, 0.5268]], "relaxed_in": "r²SCAN+rVV10", "starting_structure": "a measured one from the Crystallography Open Database"}, "values": {"band_gap_eV": 2.88, "gap_type": "indirect", "valence_top_at": "zone-boundary point k = (0.5, 0, 0)", "conduction_bottom_at": "zone-boundary point k = (0, 0.5, −0.5)", "least_direct_gap_eV": 3.05, "least_direct_gap_at": "zone-boundary point k = (−0.5, 0.5, 0.5)", "band_gap_with_spin_orbit_eV": 2.88}, "ground_state": {"method": "r²SCAN+rVV10", "program": "dft", "energy_above_hull_meV_per_atom": 231, "band_gap_eV": 2.18, "magnetic_order": "none"}, "notes_on_the_results": {"notes": ["Spin–orbit coupling doesn't change the gap in r²SCAN on this structure, and so is taken not to change HSE06's."]}, "run_times": {"this_property": ["HSE06 single point with band energies (34 atoms, 32 k-points, bands at 2 k-points): 42 s on 16 vCPUs (Intel Xeon).", "r²SCAN single point, 2 runs (34 atoms): 6 s (32 k-points) and 14 s (140 k-points) on 16 vCPUs (Intel Xeon).", "r²SCAN single point with band energies, 2 runs (34 atoms, 32 k-points): 13 s (bands at 66 k-points) and 15 s (bands at 130 k-points) on 16 vCPUs (Intel Xeon).", "r²SCAN+SOC single point with band energies (34 atoms, 32 k-points, with a search for the band edges over many further k-points): 34 s on 16 vCPUs (Intel Xeon).", "Together these used 33 vCPU-minutes.", "Of these, the runs added for a study of the band edges with spin–orbit coupling (methods run: r²SCAN, r²SCAN+SOC) used 22 vCPU-minutes.", "A calculation may also rest on runs that weren't added for it."]}}